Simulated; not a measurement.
{"formula": "C6H4F2O", "space_group": "P2_12_12_1", "property": "Bader charges", "method": {"name": "r²SCAN+rVV10, with Bader's analysis of the density", "program": "our DFT code", "known_error": "In our tests on over 100 crystals, our DFT code's and VASP's mean charges of an element differed by 0.01 e in the median, and by about 0.3 e at most, in perchlorates, where our DFT code's match a calculation with all the electrons."}, "notes": ["Sites are numbered by element in the order of the structure's list, and are given only where an element's atoms differ by 0.05 e or more.", "A Bader charge is not an oxidation state: in a salt it's usually smaller, and in an alloy it also counts how the atoms share the space.", "Our own script averages the atoms' charges, and gives any maximum of the density on a bond between two like atoms of a non-metal or metalloid to those atoms.", "The remaining notes are on the crystal's structure and ground state.", "In a crystal of molecules, the gap in r²SCAN+rVV10 was typically 35 to 45% narrower than by G₀W₀ in our tests."], "structure": {"cell": {"a": 4.859, "b": 10.002, "c": 10.41}, "sites": [["C", "4a", 0.0659, 0.0658, 0.4296], ["C", "4a", 0.0816, 0.8133, 0.314], ["C", "4a", 0.1237, 0.4668, 0.0391], ["C", "4a", 0.1204, 0.3417, 0.0953], ["C", "4a", 0.2252, 0.0907, 0.7796], ["C", "4a", 0.2382, 0.9669, 0.8374], ["H", "4a", 0.0914, 0.7147, 0.2717], ["H", "4a", 0.0652, 0.111, 0.71], ["H", "4a", 0.2259, 0.2348, 0.4831], ["H", "4a", 0.2727, 0.2684, 0.0673], ["O", "4a", 0.0486, 0.1875, 0.4865], ["F", "4a", 0.0532, 0.8712, 0.8064], ["F", "4a", 0.1832, 0.5016, 0.4509]], "relaxed_in": "r²SCAN+rVV10", "starting_structure": "a measured one from the Crystallography Open Database"}, "values": {"mean_charges_e": {"C": 0.27, "H": 0.23, "O": -1.21, "F": -0.69}, "charges_of_unlike_sites_e": {"C1": 0.61, "C2": 0.0, "C3": 0.5, "C4": 0.01, "C5": 0.03, "C6": 0.49, "H1": 0.08, "H2": 0.11, "H3": 0.66, "H4": 0.1}, "mean_basin_volumes_Å3": {"C": 9.9, "H": 4.9, "O": 15.0, "F": 15.7}}, "ground_state": {"method": "r²SCAN+rVV10", "program": "our DFT code", "energy_above_hull_meV_per_atom": 311, "magnetic_order": "none"}, "notes_on_the_results": {"notes": ["The remaining notes are on the crystal's structure and ground state.", "Its volume ends 8% smaller than in the measured structure from which it began. The calculation leaves out thermal and zero-point expansion."]}, "run_times": {"this_property": ["Our DFT code, r²SCAN+rVV10 single point with Bader charges (52 atoms, 84 k-points): 52 s on 16 vCPUs (Intel Xeon)."]}}